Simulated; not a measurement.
{"series": "SiBr3CH3*, on the clean faces of conductors", "what_changes": "the face", "about": "These values are gathered from the members' own records, and the series may have further members that aren't given here. A pair of members is compared in the methods that have both. The methods disagree on it if two put it in opposite orders, each by more than any stated margin, and it's otherwise too close to tell if one is within that margin. Signs are counted likewise. A percentage is null where the mean size is within the margin. Agreement between methods doesn't show that they're right.", "quantities": [{"quantity": "the energy of SiBr3CH3(g) → SiBr3CH3*, in eV", "methods_and_checks": ["Plane-wave PAW DFT. rev-vdW-DF2 made the structures and vibrations, from starts that learned potentials proposed, and r²SCAN+rVV10, optB88-vdW and RPBE are single points on those structures. optB88-vdW is close kin to rev-vdW-DF2, so their agreement shows little, and RPBE has no dispersion, so it binds large fragments too weakly. A star marks what is adsorbed. Each fragment is alone in its cell on a clean face, where a film that grows is crowded and rough. Energies are electronic, with no zero-point energy unless they say so. Against 9 binding energies of H, O and small molecules on Ru, Rh and Ir, derived from measurements, the mean absolute error was 0.33 eV (29% of the mean size) in rev-vdW-DF2, 0.49 (43%) in r²SCAN+rVV10, 0.33 (29%) in optB88-vdW and 0.29 (25%) in RPBE. In rev-vdW-DF2, all of them were too strong. RPBE's error is mostly that of NH₃ and two alkanes, which it binds too weakly or not at all. In rev-vdW-DF2, 7 differences between them of over 0.2 eV (0.61 on average) were 25% off, and 100% had the right sign. So rev-vdW-DF2 missed our pass mark (0.2 eV and 25%, with differences under 50% off and 85% right in sign). Trends between faces are barely tested. No measured case had a halogen, a precursor or a large ligand, or was on Mo or a compound."], "members": [{"member": "C49-TiSi₂(021)", "rev-vdW-DF2": -0.45, "r²SCAN+rVV10": -0.46, "optB88-vdW": -0.57, "RPBE": 0.2}, {"member": "C54-TiSi₂(111)", "rev-vdW-DF2": -0.47, "r²SCAN+rVV10": -0.48, "optB88-vdW": -0.6, "RPBE": 0.26}, {"member": "C54-TiSi₂(131)", "rev-vdW-DF2": -1.16, "r²SCAN+rVV10": -1.18, "optB88-vdW": -1.25, "RPBE": -0.08}, {"member": "HfSi(210)", "rev-vdW-DF2": -0.89, "r²SCAN+rVV10": -0.92, "optB88-vdW": -0.98, "RPBE": 0.07}, {"member": "Mo(110)", "rev-vdW-DF2": -1.03, "r²SCAN+rVV10": -1.11, "optB88-vdW": -1.06, "RPBE": 0.31}, {"member": "Mo₃Si(110)", "rev-vdW-DF2": -0.65, "r²SCAN+rVV10": -0.69, "optB88-vdW": -0.72, "RPBE": 0.37}, {"member": "Mo₅Si₃(110)", "rev-vdW-DF2": -0.49, "r²SCAN+rVV10": -0.52, "optB88-vdW": -0.61, "RPBE": 0.28}, {"member": "NbSi₂(10-12)", "rev-vdW-DF2": -0.49, "r²SCAN+rVV10": -0.5, "optB88-vdW": -0.56, "RPBE": 0.37}, {"member": "TaSi₂(10-12)", "rev-vdW-DF2": -0.52, "r²SCAN+rVV10": -0.53, "optB88-vdW": -0.64, "RPBE": 0.27}, {"member": "TiSi(210)", "rev-vdW-DF2": -0.77, "r²SCAN+rVV10": -0.77, "optB88-vdW": -0.87, "RPBE": 0.27}, {"member": "W(110)", "rev-vdW-DF2": -0.94, "r²SCAN+rVV10": -1.09, "optB88-vdW": -0.95, "RPBE": 0.39}, {"member": "ZrSi₂(021)", "rev-vdW-DF2": -0.51, "r²SCAN+rVV10": -0.51, "optB88-vdW": -0.62, "RPBE": 0.35}, {"member": "hexagonal MoSi₂(10-11)", "rev-vdW-DF2": -0.56, "r²SCAN+rVV10": -0.57, "optB88-vdW": -0.67, "RPBE": 0.23}, {"member": "tetragonal MoSi₂(110)", "rev-vdW-DF2": -2.29, "r²SCAN+rVV10": -2.18, "optB88-vdW": -2.33, "RPBE": -0.73}, {"member": "tetragonal MoSi₂(112)", "rev-vdW-DF2": -0.54, "r²SCAN+rVV10": -0.56, "optB88-vdW": -0.64, "RPBE": 0.22}, {"member": "tetragonal WSi₂(112)", "rev-vdW-DF2": -0.52, "r²SCAN+rVV10": -0.54, "optB88-vdW": -0.64, "RPBE": 0.26}], "agreement": {"margin": 0.05, "all methods but RPBE": {"on_each_member's_sign": {"agree": 16, "disagree": 0}, "on_each_pair's_order": {"agree": 87, "disagree": 0, "too_close_to_tell": 33}}, "all methods": {"on_each_member's_sign": {"agree": 2, "disagree": 14}, "on_each_pair's_order": {"agree": 46, "disagree": 25, "too_close_to_tell": 49}}, "r²SCAN+rVV10 against rev-vdW-DF2": {"on_each_member's_sign": {"agree": 16, "disagree": 0}, "on_each_pair's_order": {"agree": 89, "disagree": 0, "too_close_to_tell": 31}, "mean_difference": -0.0206, "mean_absolute_difference_as_percent_of_the_mean_size": 4.5, "mean_absolute_difference_in_changes_between_members_as_percent_of_their_mean_size": 11.4}, "optB88-vdW against rev-vdW-DF2": {"on_each_member's_sign": {"agree": 16, "disagree": 0}, "on_each_pair's_order": {"agree": 89, "disagree": 0, "too_close_to_tell": 31}, "mean_difference": -0.0894, "mean_absolute_difference_as_percent_of_the_mean_size": 11.6, "mean_absolute_difference_in_changes_between_members_as_percent_of_their_mean_size": 9.5}, "RPBE against rev-vdW-DF2": {"on_each_member's_sign": {"agree": 2, "disagree": 14}, "on_each_pair's_order": {"agree": 47, "disagree": 23, "too_close_to_tell": 50}, "mean_difference": 0.958, "mean_absolute_difference_as_percent_of_the_mean_size": 124.8, "mean_absolute_difference_in_changes_between_members_as_percent_of_their_mean_size": 67.1}}}]}